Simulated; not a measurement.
{"formula": "BaGa2As2", "space_group": "P2_1/c", "property": "point defect", "of": {"defect": "S on As's site", "site": ["As", "4e", 0.2881, 0.1106, 0.9695]}, "method": {"name": "HSE06 supercell at one k-point, with the atoms held where r²SCAN+rVV10 left them after a search in PBEsol, and corrected for its size", "program": "VASP 6.6.1, with our DFT code for the band gap and the permittivities, and pydefect 0.10.1 for the correction", "known_error": "Twenty donors' levels were 0.13 eV from measured ones on average, but the eight deeper than 0.1 eV were 0.3 off and the worst 1.2."}, "notes": ["Charges from +1 to −3 were calculated, in a supercell of 60 atoms whose images lie 9.9 Å apart. There, at one mean-value k-point, away from Γ, VASP relaxed 20 defect structures with PBEsol, and then, with r²SCAN+rVV10, the best at each charge that the defect held. A relaxation stops, often at its first step in the second functional, once it is predicted to gain under 4 meV more in the first or 8 meV in the second, and that gain is counted. One that runs out of steps may have up to 50 meV left. The size correction (after Kumagai and Oba) uses a static permittivity of 18 to 21 by axis. Of two sites it is on the one that is lowest at a charge of +1, by 0.09 eV in PBEsol. Its other charges were started only there, and on another site its levels may differ.", "VASP then ran HSE06 on six of the defect's structures and on the perfect cell, with the atoms held. Those are the states that were stable in r²SCAN or might become so, and the hybrid hasn't tested any other charge. The valence-band top is the perfect cell's highest level, moved by r²SCAN's step from its k-point to the true top, and the gap of 1.7 eV is HSE06's by our DFT code.", "Only the nearest neighbours are listed, so longer bonds may be left out.", "The remaining notes are on the crystal's structure and ground state.", "The gap in r²SCAN+rVV10 is typically 20 to 30% too narrow, by our tests."], "caution": "The crystal's structure or ground state is in some doubt; see the notes after the results.", "structure": {"cell": {"a": 7.475, "b": 9.888, "c": 7.627, "beta": 115.39}, "sites": [["Ba", "4e", 0.0867, 0.1009, 0.2808], ["Ga", "4e", 0.4378, 0.0137, 0.7593], ["Ga", "4e", 0.4446, 0.7101, 0.8691], ["As", "4e", 0.2351, 0.6805, 0.0488], ["As", "4e", 0.2881, 0.1106, 0.9695]], "relaxed_in": "r²SCAN+rVV10", "starting_structure": "a measured one from the Crystallography Open Database"}, "values": {"host_band_gap_eV": 1.73, "stable_charges": [1, -1], "further_charges_may_be_stable": true, "transition_levels": [{"charges": "+1/-1", "above_valence_band_eV": 1.33, "below_conduction_band_eV": 0.4}]}, "ground_state": {"method": "r²SCAN+rVV10", "program": "our DFT code", "energy_above_hull_meV_per_atom": 0, "magnetic_order": "none"}, "notes_on_the_results": {"notes": ["As the Fermi level rises through the gap, the defect's charge goes from +1 to −1. (+1/−1) lies 1.33 eV above the valence-band top and 0.40 eV below the conduction-band bottom. It takes more than one electron at once, but there the charge 0 lies 0.09 eV higher, so near that a negative U isn't shown.", "Counting from the valence-band top, the study from r²SCAN+rVV10's energies, in the same gap, has (+1/−1) at 1.25 eV.", "At a charge of +1, it has 3 Ga at 2.49 to 2.58 Å, where As had 3 Ga at 2.51 to 2.56 Å. At a charge of −1, it has 1 Ga at 2.31 Å, where As had 3 Ga at 2.51 to 2.56 Å (of which 2 Ga are now 3.28 Å away), and lies 0.9 Å off the site.", "The remaining notes are on the crystal's structure and ground state.", "Learned potentials relaxed some other structures of this formula and put them higher, and DFT didn't calculate them, so one may still be lower."]}, "run_times": {"this_property": ["Our DFT code, r²SCAN single point, 2 runs (20 atoms): 14 s (3×3×3 k-mesh) and 37 s (90 k-points) on 4 vCPUs.", "Our DFT code, r²SCAN single point with band energies, 4 runs (20 atoms): from 20 s (3×3×3 k-mesh, bands at 26 k-points) to 63 s (3×3×3 k-mesh, bands at 44 k-points) on 4 vCPUs, summing to 2.4 min.", "Our DFT code, r²SCAN single point with band energies, 2 runs (20 atoms, 3×3×3 k-mesh): 9 s (bands at 17 k-points) and 13 s (bands at 44 k-points) on 16 vCPUs (AMD EPYC).", "Our DFT code, HSE06 single point with band energies (20 atoms, 3×3×3 k-mesh, bands at 4 k-points): 3.0 min on 32 vCPUs (AMD EPYC).", "Our DFT code, r²SCAN DFPT Γ-point phonons, permittivity and Born charges with their ground state (20 atoms, 45 k-points, 144-point k-mesh for the density and further k-points of its own for the field's response): 14 s on one H100 GPU.", "pydefect, finite-size charge corrections, 30 runs: 2 to 4 s each on 4 vCPUs (AMD EPYC), summing to 81 s.", "Its runs, timed or not, include those on the perfect crystal, and the semilocal search for the defect's structures."]}}